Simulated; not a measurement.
{"material": "amorphous SiO₂/largely crystalline HfO₂ with an oxide layer of 75% Be and 25% Ce", "family": "dipole layers between amorphous silica and largely crystalline hafnia", "design": {"dopant": "Be", "codopant": "Ce", "share": 25}, "added_cations_1e14_per_cm2": {"Be": 5.44, "Ce": 1.81}, "method": "Learned potentials made this structure. NEP89 quenched the two films, and PET-MAD relaxed them, and then, with every mass set to 25 u, melted the middle of the stack at 5000 K, held it at 3200 K for 4.5 ps, cooled it to 1400 K in 9 ps and then to 100 K, and relaxed it. r²SCAN at 500 eV (PAW, Γ point, dipole correction) then relaxed it for up to 12 steps, towards 0.12 eV/Å. Atoms tagged 0 stayed where the potentials put them, and those tagged 2 moved as one body. The undoped stacks' and crystalline oxides' values were calculated beforehand in the DFT code, with the same PAW files. A threshold shift is the vacuum step of a blank, which is the same stack with a layer of HfO₂, less this stack's.", "check_against_measurements": "This method missed its check: for six elements, differences between mean shifts were 0.32 V off, where 0.25 was allowed and predicting no change gives 0.44. That supports a large change's direction, and not its size. The other quantities are unchecked. No measured shift was compared for Be. No measured shift was compared for Ce.", "limits": "There is no silicon channel, gate metal or fixed charge, and the layer was put at the interface by hand. The potentials have no explicit long-range electrostatics. PET-MAD's energies favour large dipoles more than r²SCAN's do, so it probably exaggerates differences between layers. The slab's free faces can set its gap. The melt's height is fixed by an assumed volume for each oxide, which the added thickness mostly repeats.", "note": "This is one small glass. Its step scatters from glass to glass by 0.6 to 1.2 V, depending on the layer, so only the mean of many is a prediction. A state's shares are as the DFT code divides it among the atoms, and another division would give other shares.", "zero_of_the_shifts": "The blank only adds HfO₂ to HfO₂, which should shift nothing, yet its vacuum step lies 0.26 ± 0.05 V from that of the stack with no layer, for an unknown cause. So the zero of these shifts is unsure by about that much, and those from the blank were mostly more negative than the measured ones. This layer's mean shift is negative from the blank and positive from the stack with no layer, so the calculation doesn't show which way it moves a threshold.", "threshold_shift_of_all_cells_V": {"mean": -0.1, "standard_error": 0.067, "cells": 124, "mean_from_the_stack_with_no_layer": 0.153}, "r2SCAN": {"vacuum_step_hafnia_less_silica_eV": -0.809, "slab_gap_eV": 1.124, "highest_filled_state_shares": {"Si": 0.0, "O": 0.92, "Hf": 0.06, "Be": 0.0, "Ce": 0.01}, "lowest_empty_state_shares": {"Si": 0.0, "O": 0.04, "Hf": 0.0, "Be": 0.0, "Ce": 0.96}, "threshold_shift_V": -0.042, "largest_force_left_eV_per_angstrom": 0.948, "dopants": {"Be": {"effective_coordination_number": 3.11, "oxygen_bond_angstrom": 1.579, "share_of_its_oxygens_on_Si": 0.59, "share_of_its_oxygens_on_Hf": 0.47}, "Ce": {"effective_coordination_number": 6.13, "oxygen_bond_angstrom": 2.269, "share_of_its_oxygens_on_Si": 0.17, "share_of_its_oxygens_on_Hf": 0.83}}, "Si_O_Si_bridges": 42, "oxygens_on_one_Si": 12, "O_O_bonds": 0}, "structure_from_the_learned_potentials": {"cell_angstrom": [10.5, 10.5, 28.0], "elements": "Si O Si O O O O O O Si O O O O Si Si O Si O Si O O O O Si O Si Si O O Si O O Si Si Si O O O Si O Si O O O Si Si Si Si O O O O O O O O O O O Si Si O O Si O O Si O O O O O O O Hf Hf O O Hf O O O Hf O O Hf O Hf O O Hf O Hf O O Hf Hf O O Hf O O Hf O O O O Hf Hf Hf O O O O O Hf O Hf O O O O O O O O Hf Hf O O O Hf Hf Hf O O O O O O Hf Hf O O O Be Ce Be Be Be O O Be O Ce O O Be O O O", "tags": "000101000011010100011110011110011111011001010010000110010001110111100011112121111121212121212111112212112121222211122122222112111221221212221222111111111111111111", "positions_angstrom": [[9.522, 5.212, 6.411], [1.116, 10.161, 7.622], [8.882, 2.516, 6.404], [1.439, 1.434, 14.78], [2.77, 6.05, 5.579], [6.699, 9.946, 10.855], [8.828, 3.955, 5.628], [6.67, 3.954, 8.977], [2.35, 8.626, 5.697], [1.227, 9.735, 6.032], [0.066, 10.342, 13.163], [8.413, 3.191, 12.732], [7.623, 1.512, 6.137], [4.396, 8.151, 10.173], [9.323, 7.994, 6.351], [3.451, 4.406, 9.154], [2.025, 3.406, 5.316], [4.542, 7.228, 8.862], [2.175, 1.933, 7.367], [3.881, 8.968, 14.237], [8.581, 1.179, 10.514], [0.357, 3.386, 11.816], [4.915, 9.814, 15.1], [5.944, 7.46, 8.043], [6.15, 8.318, 6.663], [4.241, 9.02, 12.62], [0.191, 6.541, 11.788], [9.651, 7.957, 9.423], [2.735, 0.582, 9.637], [8.635, 5.38, 7.779], [1.447, 2.0, 5.91], [9.924, 9.506, 9.895], [6.164, 2.036, 10.899], [7.402, 8.517, 11.214], [9.345, 4.024, 11.774], [1.798, 4.111, 11.826], [1.71, 0.561, 5.189], [4.293, 3.068, 9.429], [8.135, 7.748, 9.986], [3.375, 7.465, 6.147], [9.518, 6.581, 5.569], [7.226, 0.91, 11.364], [7.717, 8.217, 6.243], [4.38, 5.706, 9.392], [3.365, 7.484, 7.772], [2.111, 4.739, 6.293], [1.541, 0.31, 13.626], [8.258, 4.146, 8.754], [6.875, 0.624, 7.304], [3.033, 4.495, 7.588], [9.944, 7.774, 7.857], [6.321, 7.54, 11.849], [2.716, 3.753, 13.11], [5.924, 9.937, 6.756], [8.842, 2.826, 8.002], [0.171, 1.319, 9.099], [4.935, 7.755, 5.692], [0.576, 4.932, 6.791], [10.242, 9.147, 5.663], [0.135, 6.952, 10.216], [9.312, 0.428, 9.28], [5.817, 2.648, 9.424], [5.98, 1.523, 8.296], [1.536, 5.722, 12.151], [4.702, 7.728, 11.733], [8.919, 4.2, 10.212], [10.337, 1.43, 17.101], [1.67, 0.915, 8.519], [10.326, 1.927, 6.033], [8.086, 10.448, 8.149], [2.288, 4.181, 10.27], [4.056, 6.36, 12.192], [9.096, 1.723, 15.05], [8.367, 9.012, 18.151], [1.368, 4.787, 22.806], [1.438, 0.016, 17.556], [8.373, 6.232, 21.276], [8.341, 9.507, 15.001], [6.764, 0.907, 17.119], [10.082, 7.859, 18.64], [2.456, 0.817, 12.413], [2.873, 1.434, 17.116], [6.616, 2.397, 20.8], [10.211, 2.631, 18.749], [1.362, 2.344, 22.744], [6.346, 6.667, 17.023], [3.117, 3.64, 22.383], [1.178, 6.466, 19.111], [6.618, 3.647, 22.387], [4.688, 1.898, 15.573], [4.871, 10.038, 22.803], [3.163, 2.674, 18.736], [10.115, 7.639, 20.785], [3.298, 7.984, 18.585], [8.392, 1.631, 19.122], [1.302, 8.975, 18.864], [8.616, 0.229, 16.526], [4.715, 0.275, 16.821], [6.621, 10.366, 20.99], [8.374, 10.044, 22.801], [6.528, 2.41, 18.647], [3.121, 5.111, 20.991], [1.378, 6.372, 14.896], [6.685, 7.801, 18.548], [10.118, 10.366, 20.979], [3.222, 3.948, 17.125], [3.116, 2.39, 20.795], [10.153, 6.894, 16.88], [4.871, 0.981, 21.281], [10.121, 8.893, 22.369], [1.369, 0.978, 21.268], [10.11, 2.393, 20.789], [1.367, 1.197, 19.208], [3.235, 6.506, 17.305], [8.364, 6.4, 19.078], [8.369, 2.351, 22.752], [4.871, 6.229, 21.28], [4.176, 4.705, 15.096], [3.122, 8.892, 22.373], [6.631, 7.645, 20.794], [3.125, 7.638, 20.79], [3.123, 10.362, 20.982], [4.865, 4.79, 22.811], [0.97, 3.552, 15.839], [3.051, 9.42, 17.093], [1.371, 7.596, 22.738], [4.814, 1.229, 18.999], [3.082, 2.929, 15.319], [3.145, 5.844, 13.893], [8.381, 7.601, 22.751], [6.62, 5.117, 20.997], [5.124, 9.035, 18.342], [8.369, 0.985, 21.274], [1.37, 6.224, 21.272], [4.951, 5.268, 17.458], [4.864, 2.347, 22.757], [6.982, 4.18, 17.79], [4.876, 7.597, 22.749], [8.37, 4.795, 22.808], [10.12, 5.111, 20.987], [4.931, 6.52, 19.176], [6.626, 8.894, 22.379], [10.116, 3.641, 22.379], [1.372, 10.038, 22.794], [7.547, 0.812, 12.982], [9.459, 5.606, 12.253], [8.03, 9.929, 13.594], [0.096, 7.99, 15.04], [10.027, 9.216, 12.33], [2.826, 0.573, 11.065], [8.413, 2.023, 13.7], [10.475, 9.509, 16.567], [0.266, 7.902, 12.624], [0.125, 2.192, 15.549], [1.426, 3.721, 18.933], [1.228, 5.206, 17.219], [9.574, 4.296, 17.936], [4.869, 3.764, 18.923], [8.242, 5.044, 18.146], [3.911, 7.456, 14.695], [2.269, 9.473, 14.31], [8.47, 8.964, 12.38]]}, "structure_after_r2SCAN": {"cell_angstrom": [10.5, 10.5, 28.0], "elements": "Si O Si O O O O O O Si O O O O Si Si O Si O Si O O O O Si O Si Si O O Si O O Si Si Si O O O Si O Si O O O Si Si Si Si O O O O O O O O O O O Si Si O O Si O O Si O O O O O O O Hf Hf O O Hf O O O Hf O O Hf O Hf O O Hf O Hf O O Hf Hf O O Hf O O Hf O O O O Hf Hf Hf O O O O O Hf O Hf O O O O O O O O Hf Hf O O O Hf Hf Hf O O O O O O Hf Hf O O O Be Ce Be Be Be O O Be O Ce O O Be O O O", "tags": "000101000011010100011110011110011111011001010010000110010001110111100011112121111121212121212111112212112121222211122122222112111221221212221222111111111111111111", "positions_angstrom": [[9.522, 5.212, 6.411], [1.116, 10.161, 7.622], [8.882, 2.516, 6.404], [1.116, 1.836, 14.477], [2.77, 6.05, 5.579], [6.638, 10.12, 10.691], [8.828, 3.955, 5.628], [6.67, 3.954, 8.977], [2.35, 8.626, 5.697], [1.227, 9.735, 6.032], [-0.264, 10.733, 12.759], [8.187, 3.492, 12.583], [7.623, 1.512, 6.137], [4.41, 8.384, 9.961], [9.323, 7.994, 6.351], [3.4, 4.466, 9.164], [2.025, 3.406, 5.316], [4.542, 7.228, 8.862], [2.175, 1.933, 7.367], [3.48, 9.655, 13.841], [8.505, 1.34, 10.417], [0.266, 3.637, 11.908], [4.363, 10.753, 14.57], [5.944, 7.46, 8.043], [6.15, 8.318, 6.663], [3.762, 9.643, 12.097], [0.097, 6.769, 11.727], [9.524, 7.999, 9.402], [2.678, 0.494, 9.669], [8.635, 5.38, 7.779], [1.447, 2.0, 5.91], [9.81, 9.559, 9.993], [6.034, 2.163, 10.86], [7.261, 8.699, 11.184], [9.258, 4.278, 11.757], [1.72, 4.336, 11.819], [1.71, 0.561, 5.189], [4.215, 3.108, 9.353], [8.001, 7.832, 10.005], [3.375, 7.465, 6.147], [9.518, 6.581, 5.569], [7.133, 1.073, 11.243], [7.717, 8.217, 6.243], [4.361, 5.744, 9.452], [3.365, 7.484, 7.772], [2.111, 4.739, 6.293], [1.178, 0.77, 13.275], [8.258, 4.146, 8.754], [6.875, 0.624, 7.304], [3.033, 4.495, 7.588], [9.944, 7.774, 7.857], [6.048, 7.974, 11.942], [2.706, 4.103, 13.073], [5.924, 9.937, 6.756], [8.842, 2.826, 8.002], [0.153, 1.323, 9.07], [4.935, 7.755, 5.692], [0.576, 4.932, 6.791], [10.242, 9.147, 5.663], [0.028, 6.982, 10.126], [9.271, 0.507, 9.265], [5.736, 2.695, 9.362], [5.98, 1.523, 8.296], [1.422, 5.947, 12.119], [4.472, 8.188, 11.562], [8.963, 4.348, 10.164], [10.114, 1.875, 16.809], [1.67, 0.915, 8.519], [10.326, 1.927, 6.033], [8.086, 10.448, 8.149], [2.228, 4.324, 10.275], [3.731, 6.867, 11.978], [8.846, 2.118, 14.839], [8.095, 9.582, 17.88], [1.101, 5.39, 22.411], [1.214, 0.519, 17.246], [8.107, 6.834, 20.88], [8.248, 9.863, 14.852], [6.524, 1.304, 16.808], [9.875, 8.451, 18.246], [2.218, 1.189, 12.152], [2.595, 1.961, 16.714], [6.35, 2.999, 20.405], [9.957, 3.185, 18.368], [1.095, 2.946, 22.348], [6.091, 7.242, 16.622], [2.85, 4.242, 21.987], [0.901, 7.053, 18.695], [6.351, 4.249, 21.991], [4.662, 2.738, 15.751], [4.604, 10.64, 22.407], [2.89, 3.251, 18.355], [9.848, 8.242, 20.39], [3.074, 8.518, 18.202], [8.118, 2.2, 18.689], [1.129, 9.549, 18.602], [8.388, 0.686, 16.381], [4.471, 0.82, 16.549], [6.354, 10.969, 20.594], [8.107, 10.646, 22.405], [6.238, 2.977, 18.198], [2.854, 5.713, 20.595], [1.202, 6.944, 14.68], [6.424, 8.332, 18.184], [9.851, 10.968, 20.584], [2.879, 4.543, 16.78], [2.849, 2.992, 20.399], [9.795, 7.381, 16.497], [4.605, 1.583, 20.885], [9.854, 9.495, 21.973], [1.102, 1.58, 20.872], [9.843, 2.996, 20.393], [1.151, 1.787, 18.829], [2.988, 7.078, 16.898], [8.107, 6.96, 18.68], [8.103, 2.954, 22.357], [4.605, 6.831, 20.884], [4.103, 5.341, 14.92], [2.856, 9.494, 21.977], [6.365, 8.247, 20.398], [2.858, 8.24, 20.395], [2.856, 10.965, 20.587], [4.598, 5.392, 22.415], [0.73, 3.99, 15.507], [2.82, 9.95, 16.717], [1.104, 8.198, 22.343], [4.525, 1.79, 18.616], [2.903, 3.406, 15.1], [2.987, 6.433, 13.773], [8.114, 8.203, 22.356], [6.354, 5.719, 20.602], [4.899, 9.619, 17.93], [8.102, 1.587, 20.879], [1.104, 6.826, 20.876], [4.728, 5.807, 17.008], [4.597, 2.949, 22.361], [6.73, 4.758, 17.409], [4.61, 8.199, 22.354], [8.104, 5.397, 22.412], [9.853, 5.713, 20.591], [4.68, 7.115, 18.784], [6.36, 9.496, 21.983], [9.85, 4.243, 21.983], [1.105, 10.64, 22.398], [7.41, 1.042, 12.848], [9.352, 5.866, 12.229], [8.073, 10.254, 13.415], [-0.262, 8.474, 14.741], [9.9, 9.508, 11.876], [2.96, 0.297, 11.152], [8.132, 2.341, 13.534], [10.243, 9.868, 16.456], [0.193, 8.233, 12.356], [-0.121, 2.622, 15.244], [1.146, 4.296, 18.588], [0.926, 5.735, 16.855], [9.3, 4.828, 17.541], [4.601, 4.327, 18.514], [7.994, 5.62, 17.751], [3.827, 8.159, 14.248], [1.844, 9.886, 13.979], [8.363, 9.14, 12.302]]}, "run_times": ["melt and quench of 2 cells with the learned potential PET-MAD, 64 runs (162 atoms): 1,854 to 4,591 s each on 4 vCPUs (AMD EPYC, Intel Xeon).", "r²SCAN relaxation, 128 runs (162 atoms): 320 to 6,192 s each on 16 vCPUs (AMD EPYC, Intel Xeon).", "HSE06 single point, 4 runs (162 atoms): 455 to 1,738 s each on 16 vCPUs (AMD EPYC, Intel Xeon)."]}